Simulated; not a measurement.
{"film": "amorphous In–Ga–Zn oxide (In:Ga:Zn = 1:2:1)", "defect": "two H in an oxygen vacancy", "method": "Plane-wave PAW DFT in VASP 6.6.1, with the potentials In_d, Ga_d_GW, Zn, O and H, at 450 eV, in a periodic amorphous cell of about 72 metal atoms, made self-consistent at the one k-point (¼, ¼, ¼). Each run begins with a rough one in PBEsol, which in a charged cell gives a BRMIX warning, as it starts from neutral atoms. Every run is a single point at a structure that r²SCAN relaxed in our DFT code, in a cell that a learned potential had quenched. A defect's structure is a minimum from a search about one site. It needn't be the lowest there, nor its charge the stable one. The cell has one defect for about 100 O, and a uniform background cancels any charge. Its O are matched to the perfect film's by the least movement, which also names any vacant site, and a distance from the defect is from the nearest of that site and its H. r²SCAN and LAK are meta-GGAs, and HSE06 is a screened hybrid. A quadrupole coupling, as NMR sees it, is C_Q = eQV_zz/h, where V_zz is the largest principal value in size of the electric field gradient at the nucleus, with the atoms at rest and no spin. η is that tensor's asymmetry, from 0 to 1, and near 1 the sign of C_Q means little. Q is 2.85783 for ²H, −25.58 for ¹⁷O, 772 for ¹¹⁵In, 107 for ⁷¹Ga and 122 for ⁶⁷Zn, in mb (Pyykkö, Mol. Phys. 116, 1328, 2018), the last good to 8%. The cores are frozen, so their polarisation is left out. The atoms described are any H, any hydroxyl's O, the nearest metal to any H on metal and, where electrons are trapped, the nearby metal or pair of metals whose spheres gain most s electrons in r²SCAN. Beside an H, those must also match the metals that hold the electrons in our DFT code. If that leaves no O or no metal, the most changed one is added, which is that within 4 Å whose 1s level the defect moves most, up or down. In, Ga and Zn count as bonded to O within 2.65, 2.35 and 2.5 Å, and to H within 2.45, 2.2 and 2.25, and H to O within 1.3.", "film's_making": "The film is modelled by 8 cubic, periodic and stoichiometric cells of 171 atoms, with no surface and no hydrogen of their own. A learned potential cooled each from a melt, at 10 K/ps from 1,900 to 700 K, at no pressure. r²SCAN relaxed the cells to zero pressure, though a cube keeps a shear stress of about 1 GPa, and aged them: it put a vacancy (neutral, and +2) or a proton at each O, or a hydride beside each metal atom, relaxed, undid that and relaxed again, and kept any form that was over 0.04 eV lower with no O–O or metal–metal bond. A wider search can still find lower ones. A sputtered or ALD film isn't made so, and its structure may differ.", "known_errors": "Against PySCF's r²SCAN with all electrons in 11 small molecules, the gradients at In, Ga and Zn were on average 10 to 12% too small with the usual potentials, and 2 to 4% with semicore ones, which free the next s and p shells. With either they were about 4% too small at O, and 3% too large at H. In four cells of amorphous InGaZnO₄, semicore potentials raised In's by 10%, Ga's by 9% and Zn's by 4%. No value here is corrected for that. In five defects' cells with the usual potentials, a cutoff of 600 eV or four k-points moved an element's in r²SCAN by under 1% on average. No larger cell was tried, and no second code has repeated a film.", "lab_check": "Against seven measured couplings of Zn, Ga and O in crystalline oxides and hydroxides, r²SCAN's median miss was 20%, which misses our bar of 15%, LAK's 20% and HSE06's 18%. r²SCAN's were 20 to 26% too small at three Ga, 43% at the one Zn, and up to 17% too large at three O. With semicore potentials, which we tried afterwards, its median miss was 18%. We found none at In or H, or in a film.", "series": "Quadrupole couplings: pairs of H in oxygen vacancies in amorphous In–Ga–Zn oxide (In:Ga:Zn = 1:2:1)", "cell": {"name": "cell 6, site 161", "atoms_with_no_defect": "In18 Ga36 Zn18 O99", "side_Å": 13.02, "film's_density_g/cm³": 5.66}, "charge": "0", "hydrogen_is": "two H on metals", "metals_about_the_vacant_site_in_the_perfect_film": "InGaZn", "atoms_within_4_Å_of_the_defect_or_described_below,_by_their_numbers_in_this_cell,_xyz_in_Å": "the vacant site: -0.94 0.02 -0.44; H 170: 0.00 0.00 0.00; H 171: -1.94 -0.44 -0.50; Ga 32: -2.83 0.73 -1.09; Zn 59: -1.15 -0.69 1.19; In 15: 1.65 -0.15 -0.69; O 92: 2.12 -0.16 1.46; O 79: -1.12 0.88 2.28; O 74: -4.59 0.29 -0.33; O 85: -2.91 -1.40 1.91; O 142: 0.01 -2.10 1.88; O 102: -3.52 0.08 -2.79; O 72: 1.09 -1.90 -1.79; O 80: 1.25 1.38 -2.14; O 96: -1.72 2.02 -2.33; O 78: -2.90 2.35 -0.01; Ga 18: -1.59 2.38 1.39; O 161: -1.75 -2.40 -3.01; Ga 37: -0.22 1.39 -3.29; Ga 40: 1.83 -1.86 2.01; Zn 62: -4.85 -1.09 -2.09; O 143: -0.44 3.42 0.37; Ga 20: 0.02 -1.98 -3.27; Ga 47: 2.11 1.28 2.64; O 94: -0.40 -0.31 -4.02; Ga 23: -3.42 -3.15 1.61; O 121: 3.79 0.08 -0.69; O 105: 1.04 2.76 2.52; O 124: 2.43 -3.06 0.68; O 131: -4.82 -3.04 0.43", "nuclei": [{"nucleus": "²H of atom 170", "is": "an H on metal", "neighbours_(and_how_many_O_each_metal_has)": "Zn at 1.80 Å (3 O), In at 1.80 Å (4 O); nearest O at 2.58 and 2.69 Å; H at 2.05 Å", "C_Q_MHz": {"r²SCAN": 0.069, "LAK": 0.072, "HSE06": 0.072}, "η": {"r²SCAN": 0.17, "LAK": 0.18, "HSE06": 0.17}}, {"nucleus": "²H of atom 171", "is": "an H on metal", "neighbours_(and_how_many_O_each_metal_has)": "Ga at 1.58 Å (4 O), Zn at 1.89 Å (3 O); nearest O at 2.76 and 2.77 Å; H at 2.05 Å", "C_Q_MHz": {"r²SCAN": 0.08, "LAK": 0.084, "HSE06": 0.082}, "η": {"r²SCAN": 0.17, "LAK": 0.17, "HSE06": 0.18}}, {"nucleus": "¹⁷O of atom 92", "is": "the most changed O within 4 Å", "neighbours_(and_how_many_O_each_metal_has)": "Ga at 1.81 Å (4 O), Ga at 1.86 Å (4 O), In at 2.21 Å (4 O)", "from_the_defect_Å": 2.58, "in_the_perfect_film": "Ga at 1.85 Å (4 O), Ga at 1.90 Å (4 O), In at 2.10 Å (5 O)", "moved_from_there_Å": 0.43, "in_the_perfect_film_in_r²SCAN": {"C_Q_MHz": 6.94, "η": 0.06}, "C_Q_MHz": {"r²SCAN": 5.9, "LAK": 5.54, "HSE06": 6.09}, "η": {"r²SCAN": 0.53, "LAK": 0.55, "HSE06": 0.52}}, {"nucleus": "⁶⁷Zn of atom 59", "is": "the nearest metal to an H on metal", "neighbours": "O at 1.92, 1.95 and 2.02 Å; H at 1.80 and 1.89 Å; nearest metal Ga at 3.11 Å", "from_the_defect_Å": 1.79, "in_the_perfect_film": "O at 1.93, 1.94, 1.95 and 1.97 Å; nearest metal Ga at 3.10 Å", "moved_from_there_Å": 0.16, "in_the_perfect_film_in_r²SCAN": {"C_Q_MHz": 13.2, "η": 0.56}, "C_Q_MHz": {"r²SCAN": 10.7, "LAK": 10.9, "HSE06": 11.0}, "η": {"r²SCAN": 0.51, "LAK": 0.43, "HSE06": 0.51}}, {"nucleus": "⁷¹Ga of atom 32", "is": "the nearest metal to an H on metal", "neighbours": "O at 1.95, 1.95, 1.97 and 2.11 Å; H at 1.58 Å; nearest metal Zn at 2.87 Å", "from_the_defect_Å": 1.58, "in_the_perfect_film": "O at 1.85, 1.92, 1.94, 2.05 and 2.14 Å; nearest metal Zn at 2.89 Å", "moved_from_there_Å": 0.36, "in_the_perfect_film_in_r²SCAN": {"C_Q_MHz": 17.0, "η": 0.46}, "C_Q_MHz": {"r²SCAN": 11.3, "LAK": 11.5, "HSE06": 11.7}, "η": {"r²SCAN": 1.0, "LAK": 0.98, "HSE06": 0.95}}], "other_atoms_within_4_Å": {"columns": "the atom (and its neighbours), its distance from the defect in Å, C_Q in MHz in the perfect film in r²SCAN, the same here in r²SCAN, LAK and HSE06, and η here in r²SCAN", "rows": ["In 15 (4 O and 1 H, was 5 O) 1.80 185 -235 -236 -246 0.82", "O 79 (GaZn2) 2.69 5.15 5.81 5.47 5.96 0.44", "O 74 (In2GaZn) 2.76 4.37 4.57 4.24 4.82 0.18", "O 85 (Ga2Zn) 2.77 5.08 5.19 4.87 5.35 0.40", "O 142 (Ga2Zn) 2.82 4.85 5.14 4.70 5.40 0.06", "O 102 (InGaZn2) 2.83 2.86 2.86 2.67 3.01 0.48", "O 72 (InGaZn) 2.83 6.19 5.92 5.49 6.13 0.32", "O 80 (InGa2) 2.84 5.91 5.57 5.11 5.84 0.35", "O 96 (InGa2Zn) 2.86 -2.41 2.63 2.52 2.75 0.67", "O 78 (In2Ga2) 2.99 2.52 2.63 2.48 2.68 0.56", "Ga 18 (4 O) 3.06 -21.5 18.8 18.9 19.6 0.96", "O 161 (InGa2) 3.18 5.34 5.21 4.86 5.39 0.61", "Ga 37 (4 O) 3.24 12.1 -8.6 -8.6 -8.9 0.76", "Ga 40 (4 O) 3.30 -9.7 9.4 9.4 9.9 0.83", "Zn 62 (4 O) 3.38 41.3 43.9 44.7 44.3 0.61", "O 143 (InGa2) 3.47 4.73 4.95 4.52 5.19 0.17", "Ga 20 (4 O) 3.59 10.5 11.2 11.2 11.7 0.94", "Ga 47 (4 O) 3.62 13.7 15.3 15.3 15.8 0.30", "O 94 (InGa2) 3.63 -3.80 -3.39 -3.14 -3.57 0.83", "Ga 23 (4 O) 3.74 16.3 17.6 17.6 18.3 0.50", "O 121 (InGa2) 3.85 5.38 5.72 5.39 5.94 0.15", "O 105 (InGa2) 3.88 5.20 5.39 5.14 5.52 0.48", "O 124 (Ga2Zn2) 3.97 3.91 3.94 3.71 4.07 0.23", "O 131 (In3Ga) 3.99 3.05 3.09 2.92 3.17 0.80"]}, "run_times": ["r²SCAN ground state, with core levels and field gradients, in VASP, 2 runs (171 to 172 atoms): 711 to 1,251 s each on 16 vCPUs (AMD EPYC).", "LAK ground state, with core levels and field gradients, in VASP (172 atoms): 952 s on 16 vCPUs (Intel Xeon).", "HSE06 ground state, with core levels and field gradients, in VASP (172 atoms): 2,922 s on 16 vCPUs (AMD EPYC)."]}